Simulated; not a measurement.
{"formula": "Ba3As14", "space_group": "P2_1/c", "property": "point defect", "of": {"defect": "Si on As's site", "site": ["As", "4e", 0.3438, 0.7183, 0.7202]}, "method": {"name": "r²SCAN+rVV10 supercell at one k-point, searched from several starting structures in PBEsol, corrected for its size, and set against HSE06's band edges", "program": "VASP 6.6.1, with our DFT code for the band edges and the permittivity, and pydefect 0.10.1 for the correction", "known_error": "Twenty-four acceptors' levels were 0.26 eV from measured ones on average, and mostly too deep; formation energies were 0.5 eV off for Schottky and Frenkel pairs, nearly all in halides, and a like calculation of neutral oxygen vacancies was 0.8 eV off."}, "notes": ["Only the nearest neighbours are listed, so longer bonds may be left out.", "The remaining notes are on the crystal's structure and ground state.", "The gap in r²SCAN+rVV10 is typically 20 to 30% too narrow, by our tests."], "caution": "Some of these results are doubtful; see the notes after them.", "values": {"host_band_gap_eV": 1.76, "stable_charges": [1, -1], "further_charges_may_be_stable": true, "transition_levels": [{"charges": "+1/-1", "above_valence_band_eV": 0.49, "below_conduction_band_eV": 1.27}], "formation_energy_with_fermi_level_at_valence_band_top_eV": {"+1": 0.72, "-1": 1.7}, "formation_energy_with_fermi_level_in_mid_gap_eV": 0.82, "growth_for_these_energies": {"favours_the_defect": "most", "chemical_potentials_from_elements_at_0_K_eV": {"Si": -0.24, "As": -0.04}, "in_equilibrium_with": ["solid BaAs₃ from the Materials Project", "solid SiAs₂ from the Materials Project"]}}, "structure": {"cell": {"a": 6.866, "b": 13.671, "c": 12.18, "beta": 124.09}, "sites": [["Ba", "2a", 0, 0, 0], ["Ba", "4e", 0.1816, 0.1565, 0.3742], ["As", "4e", 0.0409, 0.1437, 0.639], ["As", "4e", 0.2587, 0.2213, 0.1322], ["As", "4e", 0.2932, 0.5031, 0.1855], ["As", "4e", 0.3155, 0.079, 0.8724], ["As", "4e", 0.3438, 0.7183, 0.7202], ["As", "4e", 0.3539, 0.686, 0.5265], ["As", "4e", 0.3899, 0.5595, 0.8238]], "relaxed_in": "r²SCAN+rVV10", "starting_structure": "a measured one from the Crystallography Open Database"}, "ground_state": {"method": "r²SCAN+rVV10", "program": "our DFT code", "energy_above_hull_meV_per_atom": 0, "magnetic_order": "none"}, "notes_on_the_results": {"notes": ["Charges from +1 to −1 were calculated, in a supercell of 68 atoms whose images lie 12.2 Å apart. There, at one mean-value k-point, away from Γ, VASP relaxed eleven defect structures with PBEsol, and then, with r²SCAN+rVV10, the best at each charge that the defect held. A relaxation stops, often at its first step in the second functional, once it is predicted to gain under 4 meV more in the first or 8 meV in the second, and that gain is counted. One that runs out of steps may have up to 50 meV left. The size correction (after Kumagai and Oba) uses a static permittivity of 13.7 to 18.0 by axis. Of three sites it is on the one that is lowest at a charge of −1, by 0.10 and 0.72 eV in PBEsol. Its other charges were started only there, and on another site its levels may differ. Of the seven sites that As has, only three were calculated.", "Aligned by the mean electrostatic potential, HSE06's valence-band top lies 0.18 eV below r²SCAN+rVV10's, and its conduction-band bottom 0.20 eV above r²SCAN+rVV10's, whose gap is 1.38 eV with the supercell's settings. Unless it is said below, a deep level stays put while those edges move, so its depth changes by that edge's shift.", "The level (+1/−1) takes more than one electron at once, but there the charge 0 lies 0.05 eV higher with its hole self-trapped (and its self-interaction taken out), so near that a negative U isn't shown.", "At a charge of −1, it has 3 As at 2.37 to 2.40 Å, where As had 3 As at 2.43 Å. At a charge of +1, it has 3 As at 2.32 to 2.44 Å, where As had 3 As at 2.43 Å, and lies 0.7 Å off the site, and one As atom has moved 0.8 Å towards the defect's site.", "The following capture's numbers are only for information, and aren't settled, since one of its two states is never stable. At a charge of 0 the defect can capture an electron from the conduction-band bottom, which frees 1.32 eV. The atoms then move, by 3.0 amu^½ Å in mass-weighted distance, and give 0.30 eV to phonons, so the emission peaks at 1.03 eV. Of that relaxation, 0.05 eV is the correction for the cell's size, mostly for the ions' polarisation beyond it. The motion and its forces are only those within the cell. By the forces that set off that motion, the phonons' mean energy is 27 meV, and so the Huang–Rhys factor is 11. That makes the band 0.21 eV wide at half its height in the cold, and 0.30 eV at 300 K. The two states' parabolas cross 0.89 eV up, which is the classical barrier to capture without light. Any error in HSE06's gap passes into these energies. This capture is at the level (0/−1), 0.43 eV above the valence-band top and 1.32 eV below the conduction-band bottom. That isn't among the levels above, since the state at a charge of 0 misses being stable by 0.05 eV where it comes nearest. In that state the hole traps itself. 30% of its orbital is on one Si, with 6% on one As nearby. The Si's 3 bonds to As, of 2.37 to 2.40 Å, shorten by 0.03 Å. The Si moves 0.21 Å relative to those neighbours.", "With the Fermi level at the valence-band top, the formation energy is 1.26 eV at a charge of 0. By these runs that charge is never stable.", "With the Fermi level less than 0.06 eV below the conduction-band bottom its energy is below zero, so it would form until it had pushed the Fermi level back."]}, "run_times": {"this_property": ["Our DFT code, r²SCAN single point (34 atoms, 12 k-points): 34 s on 4 vCPUs (AMD EPYC).", "Our DFT code, r²SCAN single point (34 atoms, 54 k-points): 30 s on 16 vCPUs (AMD EPYC).", "Our DFT code, r²SCAN single point with band energies, 3 runs (34 atoms, 12 k-points): from 56 s (bands at 49 k-points) to 66 s (bands at 55 k-points) on 16 vCPUs (AMD EPYC), summing to 3.1 min.", "Our DFT code, HSE06 single point with band energies (34 atoms, 6 k-points, bands at 6 k-points): 6.6 min on 32 vCPUs (AMD EPYC).", "Our DFT code, r²SCAN single point with band energies (34 atoms, 24 k-points, bands at 4 k-points): 23 s on 16 vCPUs (AMD EPYC).", "Our DFT code, r²SCAN DFPT Γ-point phonons, permittivity and Born charges with their ground state (34 atoms, 36 k-points, 60-point k-mesh for the density and further k-points of its own for the field's response): 13 min on 16 vCPUs (AMD EPYC).", "pydefect, finite-size charge corrections, 31 runs: 2 to 4 s each on 4 vCPUs (AMD EPYC), summing to 91 s.", "Its runs, timed or not, include those on the perfect crystal, and any on an element, but not those behind its hull of competing phases."]}}